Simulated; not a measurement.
{"material": "amorphous As₂₃Te₇₇", "family": "selector and phase-change alloys", "design": {"base": "Te", "second": "As", "second_percent": 23, "third": null, "third_percent": 0, "fourth": null, "fourth_percent": 0}, "nominal_atomic_percent": {"As": 23.0, "Te": 77.0}, "method": "A learned potential (a NEP) made 4 melts of about 100 atoms at 1400 K. The DFT code then cooled them on r²SCAN+rVV10's own forces, from 1200 to 300 K at 14 K/ps under 0.3 GPa, at Γ, with large-core PAW datasets, a cutoff of 300 eV, a smearing of 0.15 eV, steps of 12 fs and a loose convergence of the electrons. It then relaxed the atoms and the volume at 0 K, with its usual datasets. The load was chosen to bring six trial glasses near their measured densities when a learned potential cooled them. So fast a quench leaves more disorder than a real glass has, and the composition may really crystallise or unmix. The DFT code calculated the cells in r²SCAN+rVV10 at Γ, without spin. A cell counts as relaxed if no force is over 0.15 eV/Å. A learned potential proposes how the ions follow a strain or a field, and directions in which it slides are pinned. That can leave one cell's modulus a fifth too high. The moduli are Voigt's averages, an upper bound. Neighbours are counted within 0.4 Å of the sum of their covalent radii but not across four-membered rings, and their means are over the atoms. The mean bond length averages each kind of bond's median. The formation energy is from the elements' crystals, in the same build and at the same cutoff but on their own k-meshes, with no correction. The electrons' responses are plain r²SCAN's. ε∞ and the Born charges are by perturbation theory, on a shifted 2×2×2 mesh. The spectrum is the DFT code's, of independent electrons on a 2×2×2 mesh, with the empty bands raised by HSE06's shift. Tauc's line is fitted where α is 100,000 to 400,000 per cm. The index is at 1550 nm, from that spectrum alone. The index leaves out the defects' absorption, below the Tauc gap or under 0.25 eV in r²SCAN. From that cut up to the foot of the range of Tauc's fit, or to 0.2 eV above the cut if that is higher, ε₂ is capped by a curve of Tauc's form, (1 − cut/E)², which is scaled to meet the spectrum there, so that ε₂ falls to zero with no step. That shape is a choice. The index's standard error holds the cut and the cap still. A nearly gapless cell's index can be a fifth from the others'. The gap between a cell's HSE06 levels is left out where its gap at Γ in r²SCAN+rVV10 is under 0.25 eV, as such a cell may have a lower state with spin. In plain r²SCAN the mean gap of the cells whose HSE06 gaps are given is 0.70 eV at Γ, but 0.57 eV on the spectrum's mesh, so a gap at Γ can overstate a cell's band gap.", "check_against_measurements": "None of these values has been checked against measurements.", "density_g_per_cm3": {"mean": 5.415, "standard_error": 0.044, "cells": 4}, "youngs_modulus_gpa": null, "refractive_index": {"mean": 4.241, "standard_error": 0.117, "cells": 4}, "static_dielectric_constant": {"mean": 25.244, "standard_error": 1.871, "cells": 3}, "tauc_gap_ev": {"mean": 0.756, "standard_error": 0.042, "cells": 4}, "mean_coordination": {"mean": 2.305, "standard_error": 0.01, "cells": 4}, "mean_bond_length_angstrom": {"mean": 2.709, "standard_error": 0.002, "cells": 4}, "formation_energy_ev_per_atom": {"mean": 0.112, "standard_error": 0.001, "cells": 4}, "reuss_lower_bound_on_youngs_modulus_gpa": null, "neighbours": {"As": {"As": {"number": 0.739, "median_distance_angstrom": 2.488}, "Te": {"number": 2.261, "median_distance_angstrom": 2.644}}, "Te": {"As": {"number": 0.675, "median_distance_angstrom": 2.644}, "Te": {"number": 1.422, "median_distance_angstrom": 2.804}}}, "spectrum": {"note": "Near and below the gap it includes the defect states that so fast a quench leaves. There one cell's transition can dominate, and so coarse a mesh can exaggerate it.", "photon_energy_ev": [0.3, 0.8, 1.3, 1.8, 2.3, 2.8, 3.3, 3.8], "epsilon_2": [0.0, 1.019, 8.013, 14.808, 17.122, 17.169, 14.879, 11.985]}, "each_cells_hse06_gap_between_levels_at_gamma_ev": [null, 0.859, 0.969, 1.164], "hse06_shift_of_the_spectrum_ev": 0.323, "each_cells_refractive_index": [4.35, 4.416, 4.3, 3.879], "notes_on_the_results": {"why_null": "Values of youngs_modulus_gpa and reuss_lower_bound_on_youngs_modulus_gpa that aren't known to be sound are left out.", "remarks": ["Cell 1 gave no response to a field. Its gap in r²SCAN is under 0.25 eV, at Γ or on a 2×2×2 mesh, which is too narrow for a response to a field.", "HSE06's highest filled and lowest empty levels at Γ may be a defect's.", "HSE06's shift is how much further apart it puts the six levels on each side of the gap, on average, than r²SCAN does.", "Tauc's line is fitted to the cells' mean r²SCAN spectrum of independent electrons, raised by HSE06's shift, where α is 100,000 to 400,000 cm⁻¹.", "The cells that have a spectrum have a mean density of 5.415 g/cm³.", "These cells' mean spectrum absorbs at the index's wavelength (α is about 10,000 cm⁻¹, before any cap), so that figure is the real part.", "The index depends on the place and the shape of its cut. With a linear ramp from 0.2 eV below the cut to 0.2 eV above it, in place of the cap, it would be 4.223."]}, "run_times": ["melt and quench on a learned NEP in LAMMPS, and an anneal on PET-MAD-S 1.6, of which only 4 hot melts are used here, 6 runs (97 to 103 atoms): 980 to 1,269 s each on 4 vCPUs (AMD EPYC).", "r²SCAN+rVV10 dynamics in the DFT code, for one of a quench's four stages, 16 runs (97 to 103 atoms): 142 to 230 s each on one H100.", "r²SCAN+rVV10 relaxation, 4 runs (97 to 103 atoms): 447 to 720 s each on 8 vCPUs (AMD EPYC, Intel Xeon).", "r²SCAN optical spectrum and HSE06 levels in the DFT code, 4 runs (97 to 103 atoms): 155 to 479 s each on 16 vCPUs (AMD EPYC, Intel Xeon).", "r²SCAN+rVV10 elastic constants in the DFT code, with the ions' moves proposed by the learned potential PET-MAD-S 1.6, 4 runs (97 to 103 atoms): 260 to 777 s each on 16 vCPUs (AMD EPYC, Intel Xeon).", "r²SCAN response to a field in the DFT code, 3 runs (97 to 103 atoms): 25 to 26 s each on one H100.", "r²SCAN+rVV10 force constants in the DFT code, along moves proposed by the learned potential PET-MAD-S 1.6, 3 runs (97 to 103 atoms): 184 to 257 s each on 16 vCPUs (AMD EPYC, Intel Xeon)."]}